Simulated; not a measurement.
{"formula": "ThReI", "space_group": "R-3m", "property": "Bader charges", "method": {"name": "r²SCAN+rVV10, with Bader's analysis of the density", "program": "our DFT code", "known_error": "In our tests on over 100 crystals, our DFT code's and VASP's mean charges of an element differed by 0.01 e in the median, and by about 0.3 e at most, in perchlorates, where our DFT code's match a calculation with all the electrons."}, "notes": ["A Bader charge is not an oxidation state: in a salt it's usually smaller, and in an alloy it also counts how the atoms share the space.", "Our own script averages the atoms' charges, and gives any maximum of the density on a bond between two like atoms of a non-metal or metalloid to those atoms.", "Electrons between the atoms, as in an electride, count as an atom's unless the density has a maximum there.", "The values leave out spin–orbit coupling."], "values": {"mean_charges_e": {"Th": 1.78, "Re": -1.13, "I": -0.65}, "mean_basin_volumes_Å3": {"Th": 23.5, "Re": 23.8, "I": 45.5}}, "structure": {"cell": {"a": 4.22, "c": 36.149}, "sites": [["Th", "6c", 0, 0, 0.0566], ["Re", "6c", 0, 0, 0.3415], ["I", "6c", 0, 0, 0.2141]], "relaxed_in": "r²SCAN+rVV10", "starting_structure": "a calculated one from the Alexandria database"}, "ground_state": {"method": "r²SCAN+rVV10", "program": "our DFT code", "energy_above_hull_meV_per_atom": 0, "magnetic_order": "none"}, "run_times": {"this_property": ["Our DFT code, r²SCAN+rVV10 single point with Bader charges (6 atoms, 675 k-points): 44 s on 4 vCPUs (Intel Xeon)."]}}